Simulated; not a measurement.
{"formula": "CdCl2", "space_group": "R-3m", "property": "the gap and the moments in a hybrid functional", "method": {"name": "a hybrid functional, starting from the crystal as relaxed in r²SCAN+rVV10", "program": "dft", "settings": {"hybrid": "r2SCANh"}, "run_in": "r²SCANh", "as_run": ["The DFT code calculated the crystal as relaxed in r²SCAN+rVV10, with no atom moved, in r²SCANh, which has 10% exact exchange at every range, with the rest of exchange and correlation from r²SCAN."], "in_general": "Bands and any moments are made self-consistent in the hybrid from the ground state's magnetic order, with atoms held and without spin–orbit coupling. The less a crystal screens, the more exact exchange it needs. In our tests against 125 nonmagnetic solids' measured gaps, HSE06 was mostly nearer where PBE0 gave under 5 eV, which averaged 0.5 too wide. PBE0 was nearer above. Beyond 6.5 eV both fell short. The DFT code gives the levels and the moments, and our own scripts find the band edges among them."}, "notes": ["The DFT code calculated the crystal as relaxed in r²SCAN+rVV10, with no atom moved, in r²SCANh, which has 10% exact exchange at every range, with the rest of exchange and correlation from r²SCAN."], "structure": {"cell": {"a": 3.833, "c": 17.451}, "sites": [["Cd", "3a", 0, 0, 0], ["Cl", "6c", 0, 0, 0.2511]], "relaxed_in": "r²SCAN+rVV10", "starting_structure": "a measured one from the Crystallography Open Database"}, "values": {"band_gap_by_r²SCANh_in_eV": 4.91}, "notes_on_the_results": {"notes": ["Band gap (r²SCANh): 4.91 eV, indirect, from the zone-boundary point k = (0, 0.5, 1) to Γ. The least direct gap is 5.12 eV, at Γ. r²SCAN+rVV10's own gap is 4.11 eV, and its least direct gap is 4.33 eV. Here k is in the reciprocal axes of the conventional cell."]}, "run_times": {"this_calculation": ["r²SCANh single point with band energies (3 atoms, 108 k-points, bands at 3 k-points): 9 s on 16 vCPUs (AMD EPYC)."]}}